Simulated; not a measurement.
{"formula": "YMoN3", "space_group": "P2_1/m", "property": "electronic permittivity and Born charges", "method": {"name": "HSE06 perturbation theory, with the ions held, on the structure from r²SCAN", "program": "dft", "known_error": "In our tests of HSE06 on 19 crystals without moments, the electronic permittivity was typically 2% from the measured one, and at worst 35% too low."}, "notes": ["The indices and the reflectance, at normal incidence, hold well below the gap and above the vibrations, and the polarisability is by Clausius and Mossotti's relation. A single permittivity is a mean over directions, and the single index and the reflectance follow from the mean electronic permittivity. The principal indices are listed lowest first, and the birefringence is their spread.", "Tensors have x along a and y in the plane of a and b, and a Born tensor is that of the atom at its site's listed position, with a row for each direction of the field. An element's sites are numbered in the structure's order.", "The structure's stability wasn't tested in HSE06.", "The remaining notes are on the crystal's structure and ground state.", "The gap in r²SCAN is typically 20 to 30% too narrow, by our tests."], "values": {"electronic_permittivity": 6.62, "refractive_index": 2.57, "principal_refractive_indices": [2.442, 2.619, 2.651], "birefringence": 0.208, "reflectance_below_the_gap": 0.194, "electronic_polarisability_Å3_per_formula_unit": 11.9, "electronic_permittivity_tensor": [[6.46, 0, -0.53], [0, 6.86, 0], [-0.53, 0, 6.53]], "born_charges_e": [{"site": "Y", "mean": 4.22, "tensor": [[4.87, 0, 0.23], [0, 3.86, 0], [-0.61, 0, 3.94]]}, {"site": "Mo", "mean": 5.28, "tensor": [[4.56, 0, -1.05], [0, 6.39, 0], [-0.68, 0, 4.9]]}, {"site": "N1", "mean": -3.53, "tensor": [[-3.23, 0, 1.69], [0, -2.72, 0], [2.11, 0, -4.64]]}, {"site": "N2", "mean": -2.72, "tensor": [[-5.13, 0, -1.27], [0, -1.96, 0], [-0.83, 0, -1.07]]}, {"site": "N3", "mean": -3.26, "tensor": [[-1.08, 0, 0.4], [0, -5.58, 0], [0.01, 0, -3.12]]}]}, "structure": {"cell": {"a": 5.565, "b": 3.661, "c": 8.011, "beta": 109.86}, "sites": [["Y", "2e", 0.2186, 0.25, 0.1839], ["Mo", "2e", 0.1603, 0.25, 0.6749], ["N", "2e", 0.0766, 0.25, 0.8789], ["N", "2e", 0.497, 0.25, 0.7317], ["N", "2e", 0.9938, 0.25, 0.3905]], "relaxed_in": "r²SCAN", "starting_structure": "a calculated one from the Alexandria database"}, "ground_state": {"method": "r²SCAN", "program": "dft", "energy_above_hull_meV_per_atom": 17, "magnetic_order": "none"}, "notes_on_the_results": {"notes": ["The remaining notes are on the crystal's structure and ground state.", "The crystal lies 17 meV per atom above another structure of this formula, one from the Materials Project in space group C2/c."]}, "run_times": {"this_property": ["HSE06 single point (10 atoms, 36 k-points): 12 s on 16 vCPUs (AMD EPYC).", "HSE06 DFPT permittivity and Born charges with their ground state (10 atoms, 36 k-points, further k-points of its own for the field's response): 70 s on 16 vCPUs (AMD EPYC).", "Together these used 22 vCPU-minutes."]}}